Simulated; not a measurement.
{"formula": "Y2Pt3Al4Si", "space_group": "P-4m2", "property": "Bader charges", "method": {"name": "r²SCAN, with Bader's analysis of the density", "program": "our DFT code", "known_error": "In our tests on over 100 crystals, our DFT code's and VASP's mean charges of an element differed by 0.01 e in the median, and by about 0.3 e at most, in perchlorates, where our DFT code's match a calculation with all the electrons."}, "notes": ["Sites are numbered by element in the order of the structure's list, and are given only where an element's atoms differ by 0.05 e or more.", "A Bader charge is not an oxidation state: in a salt it's usually smaller, and in an alloy it also counts how the atoms share the space.", "Our own script averages the atoms' charges, and gives any maximum of the density on a bond between two like atoms of a non-metal or metalloid to those atoms.", "Electrons between the atoms, as in an electride, count as an atom's unless the density has a maximum there.", "The values leave out spin–orbit coupling."], "structure": {"cell": {"a": 4.154, "c": 10.542}, "sites": [["Y", "2g", 0, 0.5, 0.2491], ["Pt", "1a", 0, 0, 0], ["Pt", "2g", 0, 0.5, 0.634], ["Al", "1c", 0.5, 0.5, 0.5], ["Al", "1d", 0, 0, 0.5], ["Al", "2g", 0, 0.5, 0.8633], ["Si", "1b", 0.5, 0.5, 0]], "relaxed_in": "r²SCAN", "starting_structure": "a calculated one from the Alexandria database"}, "values": {"mean_charges_e": {"Y": 1.78, "Pt": -3.21, "Al": 1.84, "Si": -1.28}, "charges_of_unlike_sites_e": {"Pt1": -2.46, "Pt2": -3.58, "Al1": 1.91, "Al2": 1.89, "Al3": 1.78}, "mean_basin_volumes_Å3": {"Y": 15.6, "Pt": 33.1, "Al": 7.0, "Si": 23.1}}, "ground_state": {"method": "r²SCAN", "program": "our DFT code", "energy_above_hull_meV_per_atom": 96, "magnetic_order": "none"}, "run_times": {"this_property": ["Our DFT code, r²SCAN single point with Bader charges (10 atoms, 486 k-points): 42 s on 4 vCPUs (Intel Xeon)."]}}